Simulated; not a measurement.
{"formula": "Li3SmSb2", "space_group": "P-3m1", "property": "point defect", "of": {"defect": "Li on Sm's site"}, "method": {"name": "r²SCAN supercell at one k-point, searched from several starting structures in PBEsol, corrected for its size, and set against HSE06's band edges", "program": "VASP 6.6.1, with our DFT code for the band edges and the permittivity, and pydefect 0.10.1 for the correction", "known_error": "This sort of defect wasn't checked systematically, but donors' levels deeper than 0.1 eV were 0.4 eV from measured ones on average, and anion vacancies' 0.6 eV; formation energies were 0.5 eV off for Schottky and Frenkel pairs, nearly all in halides, and a like calculation of neutral oxygen vacancies was 0.8 eV off; those tests had no host whose gap r²SCAN closes."}, "notes": ["Charges from 0 to −2 were calculated, in a supercell of 54 atoms whose images lie 10.7 Å apart. There, at one mean-value k-point, away from Γ, VASP relaxed eight defect structures with PBEsol, and then, with r²SCAN, the best at each charge that the defect held. A relaxation stops, often at its first step in the second functional, once it is predicted to gain under 4 meV more in the first or 8 meV in the second, and that gain is counted. One that runs out of steps may have up to 50 meV left. The size correction (after Kumagai and Oba) uses a static permittivity of 26 to 29 by axis, from our DFT code's perturbation theory with r²SCAN. That functional gives this crystal next to no gap, so the permittivity is a rough one, from a coarse k-mesh that avoids the points of high symmetry, and with the response to a field in HSE06.", "The remaining notes are on the crystal's structure and ground state.", "Sm is calculated as trivalent, with its 4f electrons held in the core, so their moment and levels are left out. Its PAW file is pslibrary's, regenerated with an added f projector that was set by agreement with VASP.", "The ground state's values with spin–orbit coupling are our DFT code's without it, plus the changes that VASP finds in r²SCAN, since our DFT code can't add it with our PAW files that hold 4f electrons in the core."], "caution": "The crystal's structure or ground state is in some doubt; see the notes after the results.", "values": {"stable_charges": [0, -1, -2], "further_charges_may_be_stable": true, "transition_levels": [{"charges": "0/-1", "above_valence_band_eV": 0.0, "below_conduction_band_eV": 0.07, "kind": "shallow acceptor"}, {"charges": "-1/-2", "above_valence_band_eV": 0.02, "below_conduction_band_eV": 0.06, "kind": "shallow acceptor"}], "formation_energy_with_fermi_level_at_valence_band_top_eV": {"0": 0.49, "-1": 0.49, "-2": 0.51}, "formation_energy_with_fermi_level_in_mid_gap_eV": 0.43, "growth_for_these_energies": {"favours_the_defect": "most", "chemical_potentials_from_elements_at_0_K_eV": {"Li": -0.97, "Sm": -2.94}, "in_equilibrium_with": ["solid Li₂Sb from the Materials Project"]}, "opposite_growth": {"chemical_potentials_from_elements_at_0_K_eV": {"Li": -0.1, "Sm": -0.33}, "in_equilibrium_with": ["solid LiSmSb from OQMD"], "adds_to_formation_energy_eV": 1.74}}, "structure": {"cell": {"a": 4.567, "c": 7.279}, "sites": [["Li", "1a", 0, 0, 0], ["Li", "2d", "1/3", "2/3", 0.1463], ["Sm", "1b", 0, 0, 0.5], ["Sb", "2d", "1/3", "2/3", 0.7526]], "relaxed_in": "r²SCAN", "starting_structure": "a calculated one from the Materials Project"}, "ground_state": {"method": "r²SCAN", "program": "our DFT code", "energy_above_hull_meV_per_atom": 0, "magnetic_order_without_4f_moments": "none"}, "notes_on_the_results": {"notes": ["Aligned by the mean electrostatic potential, HSE06's valence-band top lies 0.13 eV below r²SCAN's, and its conduction-band bottom 0.01 eV below r²SCAN's, whose bands overlap by 0.04 eV with the supercell's settings. Since its bands meet or nearly do, r²SCAN's edges needn't be the same states as HSE06's, so whatever rests on them is rough. Spin–orbit coupling is left out, and may narrow that gap by up to a few tenths of an eV. The 4f electrons of Sm are held in the core, so any band edge, level or trapping that they would bring is left out. Unless it is said below, a deep level stays put while those edges move, so its depth changes by that edge's shift.", "The level (0/−1) is shallow: no deeper state of its hole was found by a search that began in PBEsol, and a hydrogen-like model with a calculated band mass of 0.23 free-electron masses binds it by under 0.01 eV. The level (−1/−2) is shallow: no deeper state of its hole was found by a search that began in PBEsol, and a hydrogen-like model with a calculated band mass of 0.23 free-electron masses binds it by roughly 0.018 eV.", "At a charge of −2, it has 6 Sb at 3.21 to 3.25 Å and 8 Li at 3.45 to 3.65 Å, where Sm had 6 Sb at 3.21 Å and 8 Li at 3.64 to 3.68 Å.", "No run was made at a positive charge, since the search stops where PBEsol shows no level of the defect's own for more holes, so such a state isn't ruled out.", "The level (0/−1) lies so near the conduction-band bottom that the charge −1 may not be stable. The level (−1/−2) lies so near the conduction-band bottom that the charge −2 may not be stable. With so narrow a gap in r²SCAN the bands are far from parabolic, so the band mass is rough, and so is a shallow level's depth. Only the nearest neighbours are listed, so longer bonds may be left out.", "The remaining notes are on the crystal's structure and ground state.", "The ground state's bands, in r²SCAN, touch or overlap only slightly, and that functional can close a real gap."]}, "run_times": {"this_property": ["Our DFT code, r²SCAN single point, 2 runs (6 atoms): 6 s (100 k-points) and 9 s (320 k-points) on 4 vCPUs (Intel Xeon).", "Our DFT code, HSE06 single point (6 atoms, 144 k-points): 17 s on 16 vCPUs (AMD EPYC).", "Our DFT code, r²SCAN single point with band energies (6 atoms, 196 k-points, bands at 4 k-points): 7 s on 4 vCPUs (Intel Xeon).", "Our DFT code, r²SCAN DFPT permittivity and Born charges with their ground state, stopped by an error (6 atoms, 75 k-points): 41 s on 16 vCPUs (Intel Xeon).", "Our DFT code, HSE06 DFPT permittivity and Born charges with their ground state (6 atoms, 75 k-points): 8.2 min on 16 vCPUs (AMD EPYC).", "Our DFT code, r²SCAN DFPT Γ-point phonons with their ground state (6 atoms, 75 k-points): 5.8 min on 4 vCPUs (Intel Xeon).", "pydefect, finite-size charge corrections, 6 runs: 2 to 3 s each on 4 vCPUs (AMD EPYC), summing to 15 s.", "Its runs, timed or not, include those on the perfect crystal, and any on an element, but not those behind its hull of competing phases."]}}